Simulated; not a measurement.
{"formula": "InGeSbO6", "space_group": "P4_2nm", "property": "Raman spectrum", "method": {"name": "harmonic modes at Γ, from force constants, Born charges and Raman tensors by perturbation theory in r²SCAN, with Placzek's formula for a powder's areas at 532 nm and 300 K, off resonance", "program": "The DFT code, with our own scripts for the modes, their symmetries and their areas", "known_error": "In our tests on 40 insulators, half of 110 measured Raman lines were met within 1.4%, and nine in ten within 7%; the line of largest area was the one that is measured strongest in 8 of 10 crystals (whose spectra we took from memory), and no efficiency was set against a measured one."}, "notes": ["Strongest means of largest area. Widths aren't calculated, and a narrow line may stand taller.", "Only a few kinds of bond are examined in naming a mode's motion, so it may also stretch others.", "Polar modes are given at their transverse frequencies, with only the Raman area that is scattered within about 15 cm⁻¹ of those. Their longitudinal and oblique waves scatter at other frequencies, and are left out of the lines, the total and the shares.", "Stability away from Γ wasn't calculated.", "The values leave out spin–orbit coupling.", "The remaining notes are on the crystal's structure and ground state.", "The gap of an oxide of Zn, Cd, In or tetravalent Sn in r²SCAN is often half the real one."], "caution": "Some of these results are doubtful; see the notes after them.", "structure": {"cell": {"a": 4.662, "c": 9.251}, "sites": [["In", "2a", 0, 0, 0], ["Ge", "2a", 0, 0, 0.332], ["Sb", "2a", 0, 0, 0.667], ["O", "4c", 0.1801, 0.1801, 0.4937], ["O", "4c", 0.1976, 0.1976, 0.1817], ["O", "4c", 0.2089, 0.2089, 0.8224]], "relaxed_in": "r²SCAN", "starting_structure": "a calculated one from the Alexandria database"}, "values": {"lines_allowed_by_symmetry": 34, "strongest_line_cm-1": 628, "strongest_line_percent_of_area": 27, "strongest_line_efficiency_1e-9_per_cm_per_sr": 62, "total_efficiency_1e-9_per_cm_per_sr": 230, "lines": [{"frequency_cm-1": 99, "symmetry": "E", "area_percent_of_strongest": "<1", "kinetic_energy_and_motion": "In 72%, Sb 21%"}, {"frequency_cm-1": 113, "symmetry": "B1", "area_percent_of_strongest": "<1", "kinetic_energy_and_motion": "O 100%"}, {"frequency_cm-1": 132, "symmetry": "E", "area_percent_of_strongest": "<1", "kinetic_energy_and_motion": "Ge 42%, Sb 37%"}, {"frequency_cm-1": 157, "symmetry": "B2", "area_percent_of_strongest": "<1", "kinetic_energy_and_motion": "In 52%, Sb 26%"}, {"frequency_cm-1": 186, "symmetry": "E", "area_percent_of_strongest": "<1", "kinetic_energy_and_motion": "In 59%, O 22%"}, {"frequency_cm-1": 251, "symmetry": "B2", "area_percent_of_strongest": "<1", "kinetic_energy_and_motion": "Sb 53%, In 33%"}, {"frequency_cm-1": 254, "symmetry": "E", "area_percent_of_strongest": "<1", "kinetic_energy_and_motion": "O 44%, Sb 36%, Ge 18%"}, {"frequency_cm-1": 265, "symmetry": "A1", "area_percent_of_strongest": 1, "kinetic_energy_and_motion": "In 67%, Sb 22%"}, {"frequency_cm-1": 267, "symmetry": "E", "area_percent_of_strongest": 2, "kinetic_energy_and_motion": "Ge 54%, O 42%"}, {"frequency_cm-1": 273, "symmetry": "E", "area_percent_of_strongest": 3, "kinetic_energy_and_motion": "O 63%, Ge 18%"}, {"frequency_cm-1": 285, "symmetry": "B2", "area_percent_of_strongest": "<1", "kinetic_energy_and_motion": "Ge 69%, O 18%"}, {"frequency_cm-1": 285, "symmetry": "E", "area_percent_of_strongest": 3, "kinetic_energy_and_motion": "O 81%, Sb 17%"}, {"frequency_cm-1": 302, "symmetry": "B1", "area_percent_of_strongest": 2, "kinetic_energy_and_motion": "O 100%"}, {"frequency_cm-1": 321, "symmetry": "E", "area_percent_of_strongest": 1, "kinetic_energy_and_motion": "Ge 34%, O 28%, Sb 26%"}, {"frequency_cm-1": 334, "symmetry": "A1", "area_percent_of_strongest": 4, "kinetic_energy_and_motion": "Ge 67%, Sb 32%"}, {"frequency_cm-1": 401, "symmetry": "B1", "area_percent_of_strongest": 8, "kinetic_energy_and_motion": "O 100%"}, {"frequency_cm-1": 454, "symmetry": "E", "area_percent_of_strongest": 8, "kinetic_energy_and_motion": "O 99%"}, {"frequency_cm-1": 454, "symmetry": "A1", "area_percent_of_strongest": "<1", "kinetic_energy_and_motion": "O 75%; stretches Ge–O and Sb–O"}, {"frequency_cm-1": 528, "symmetry": "E", "area_percent_of_strongest": "<1", "kinetic_energy_and_motion": "O 96%"}, {"frequency_cm-1": 538, "symmetry": "E", "area_percent_of_strongest": 2, "kinetic_energy_and_motion": "O 99%"}, {"frequency_cm-1": 557, "symmetry": "B2", "area_percent_of_strongest": "<1", "kinetic_energy_and_motion": "O 93%"}, {"frequency_cm-1": 573, "symmetry": "A1", "area_percent_of_strongest": 35, "kinetic_energy_and_motion": "O 100%"}, {"frequency_cm-1": 575, "symmetry": "A1", "area_percent_of_strongest": 24, "kinetic_energy_and_motion": "O 99%; stretches Ge–O"}, {"frequency_cm-1": 580, "symmetry": "B2", "area_percent_of_strongest": "<1", "kinetic_energy_and_motion": "O 98%; stretches Ge–O"}, {"frequency_cm-1": 593, "symmetry": "E", "area_percent_of_strongest": 2, "kinetic_energy_and_motion": "O 95%; stretches Sb–O"}, {"frequency_cm-1": 596, "symmetry": "E", "area_percent_of_strongest": 3, "kinetic_energy_and_motion": "O 98%; stretches Sb–O and Ge–O"}, {"frequency_cm-1": 616, "symmetry": "E", "area_percent_of_strongest": "<1", "kinetic_energy_and_motion": "O 91%; stretches Sb–O"}, {"frequency_cm-1": 628, "symmetry": "A1", "area_percent_of_strongest": 100, "kinetic_energy_and_motion": "O 100%; stretches Sb–O"}, {"frequency_cm-1": 653, "symmetry": "B2", "area_percent_of_strongest": 7, "kinetic_energy_and_motion": "O 85%"}, {"frequency_cm-1": 668, "symmetry": "B2", "area_percent_of_strongest": 3, "kinetic_energy_and_motion": "O 89%"}, {"frequency_cm-1": 745, "symmetry": "B2", "area_percent_of_strongest": 8, "kinetic_energy_and_motion": "O 95%; stretches Sb–O and Ge–O"}, {"frequency_cm-1": 754, "symmetry": "A1", "area_percent_of_strongest": 67, "kinetic_energy_and_motion": "O 99%; stretches Sb–O and Ge–O"}, {"frequency_cm-1": 790, "symmetry": "A1", "area_percent_of_strongest": 80, "kinetic_energy_and_motion": "O 99%"}, {"frequency_cm-1": 802, "symmetry": "B2", "area_percent_of_strongest": 5, "kinetic_energy_and_motion": "O 100%"}], "optical_modes_by_where_symmetry_allows_them": {"Raman": "3B1 + 9B2", "Raman and infrared": "8A1 + 14E", "neither Raman nor infrared": "3A2"}, "mean_electronic_permittivity": 4.19}, "ground_state": {"method": "r²SCAN", "program": "dft", "energy_above_hull_meV_per_atom": 46, "magnetic_order": "none"}, "notes_on_the_results": {"notes": ["The line at 790 cm⁻¹ is 80% as strong as the strongest, so the calculation's error could make them change places.", "In the vibration at 628 cm⁻¹, with the largest move of an atom taken as 0.1 Å, the first-order changes of length include −0.01 to +0.07 Å for Ge–O (1.91 to 1.92 Å long), −0.09 to +0.07 Å for Sb–O (1.99 to 2.00 Å long) and −0.09 to +0.02 Å for In–O (2.11 to 2.14 Å long, and changing most at 2.13).", "For the three strongest lines, the sites with at least 15% of the kinetic energy are: O1 (41%), O2 (31%) and O3 (28%) in the A1 line at 628 cm⁻¹; O1 (96%) in the A1 line at 790 cm⁻¹; O2 (59%) and O3 (38%) in the A1 line at 754 cm⁻¹. An element's sites are numbered in the structure's order.", "With a least direct gap of only 1.53 eV in r²SCAN, the Raman strengths are rough, and in our test a gap of 1.2 eV gave ZnO the wrong strongest line. They grow fast as a gap narrows, so any error in the gap shows in them, and a laser of 2.33 eV that is near the real gap, or above it, gives other strengths, by resonance."]}, "run_times": {"this_property": ["r²SCAN DFPT Γ-point phonons, permittivity and Born charges with their ground state (18 atoms, 64 k-points, further k-points of its own for the field's response): 68 s on 16 vCPUs (Intel Xeon).", "r²SCAN DFPT Raman tensors and χ⁽²⁾ with their ground state (18 atoms, 75 k-points, 256-point k-mesh for the density and further k-points of its own for the field's response): 6.5 min on 16 vCPUs (Intel Xeon).", "Together these used 2.0 vCPU-hours."]}}